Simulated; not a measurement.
{"formula": "YHfPt", "space_group": "P4/nmm", "property": "relaxed structure and formation energy", "method": {"name": "r²SCAN", "program": "dft", "known_error": "On alloys and other crystals with few anions or none in our tests, it missed measured formation enthalpies by 0.05 eV per atom and volumes by 1.5% on average. Its competing phases and elements may have used any of our builds. Put on one zero, their energies agreed within 0.13 meV per atom in nine of ten, but about one magnetic run in fifty ended in another state."}, "notes": ["A learned potential took the relaxation's first steps, and DFT finished it. No distortion of lower symmetry was looked for, except any that an order of spins or orbitals brings, so the crystal may be unstable against one.", "The values with spin–orbit coupling rest on a further run, with no atom moved. All the others leave it out.", "The hull is built from a list of measured and predicted phases of these elements, in the same method. Most of those were relaxed by a learned potential and then loosely by DFT, which in a few left the potential's cell as it was.", "In our tests the cohesive energies of 22 transition metals missed by 0.4 eV per atom on average, and a compound carries its elements' errors in proportion.", "The states at the Fermi level are averaged over about 0.1 eV.", "The formation energy is relative to hcp Y (ferromagnetic in r²SCAN, unlike the real metal; the moments lower that metal by about 40 meV per Y atom), hcp Hf and fcc Pt."], "structure": {"origin_choice": 2, "cell": {"a": 4.597, "c": 6.754}, "sites": [["Y", "2c", 0.25, 0.25, 0.3723], ["Hf", "2a", 0.75, 0.25, 0], ["Pt", "2c", 0.25, 0.25, 0.793]], "relaxed_in": "r²SCAN", "before_relaxation": {"source": "a calculated one from the Alexandria database", "space_group": "P4/nmm", "origin_choice": 2, "cell": {"a": 4.609, "c": 6.776}, "sites": [["Y", "2c", 0.25, 0.25, 0.3721], ["Hf", "2a", 0.75, 0.25, 0], ["Pt", "2c", 0.25, 0.25, 0.7931]]}}, "values": {"formation_energy_eV_per_atom": -0.938, "energy_above_hull_meV_per_atom": 36, "cohesive_energy_eV_per_atom": 6.33, "band_gap_eV": 0.0, "states_at_fermi_level_per_eV_per_atom": 0.95, "unenhanced_sommerfeld_coefficient_mJ_per_K2_per_mol_of_atoms": 2.24, "density_g_per_cm3": 10.76, "volume_Å3_per_atom": 23.79, "magnetic_order": "none", "formation_energy_with_spin_orbit_eV_per_atom": -0.947, "band_gap_with_spin_orbit_eV": 0.0, "states_at_fermi_level_with_spin_orbit_per_eV_per_atom": 1.01, "dimensions_of_bonding": 3, "is_polar": false, "nearest_neighbours_Å": {"Hf–Pt": 2.69, "Y–Pt": 2.84}, "neighbours": {"Y": "5 Pt (1 at 2.84 and 4 at 3.44 Å), 4 Hf at 3.41 Å and 4 Y at 3.68 Å", "Hf": "4 Pt at 2.69 Å, 4 Hf at 3.25 Å and 4 Y at 3.41 Å [distorted cuboctahedron]", "Pt": "4 Hf at 2.69 Å and 5 Y (1 at 2.84 and 4 at 3.44 Å)"}, "lowest_mixture_of_other_formulas": [{"formula": "Hf2Pt", "space_group": "Fd-3m", "share_of_atoms": 0.5, "formation_energy_eV_per_atom": -0.846, "structure_is_by_analogy": true}, {"formula": "Y2Pt", "space_group": "Pnma", "share_of_atoms": 0.5, "formation_energy_eV_per_atom": -0.998, "structure_is_from": "the Materials Project"}], "energy_above_that_mixture_meV_per_atom": -16}, "notes_on_the_results": {"notes": ["The crystal lies 36 meV per atom above another structure of this formula, one built by analogy with a form of YPtAl, in space group Pnma. That structure has a formation energy of −0.974 eV per atom and 22.5 Å³ per atom, and is listed with 12 atoms in its primitive cell. On its own mesh of k-points, that structure's gap is zero in r²SCAN.", "The relaxed crystal is itself among the listed phases, one from Alexandria.", "No lower state came from starting with parallel or opposed spins."]}, "run_times": {"relaxation_and_ground_state": ["The learned potential PET-MAD, first guess at the structure, which DFT may not use (6 atoms): 8 s on 4 vCPUs (AMD EPYC).", "r²SCAN single point, 17 runs: from 9 s (6 atoms, 216 k-points, light settings) to 59 s (12 atoms, 128 k-points, spin-polarised, light settings) on 4 vCPUs, summing to 7.2 min.", "r²SCAN relaxation (6 atoms, 256 k-points, 4 steps): 17 s on 4 vCPUs (AMD EPYC).", "r²SCAN single point with band energies (6 atoms, 294 k-points, bands at 157 k-points): 16 s on 4 vCPUs (AMD EPYC).", "r²SCAN single point with density of states (6 atoms, 245 k-points, 1,960-point k-mesh for the density of states): 16 s on 4 vCPUs (AMD EPYC).", "r²SCAN+SOC single point with density of states (6 atoms, 245 k-points, 1,960-point k-mesh for the density of states): 17 s on 16 vCPUs (AMD EPYC).", "Together these used 37 vCPU-minutes."]}}